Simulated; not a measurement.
{"formula": "BaSn2O3", "space_group": "Cmcm", "property": "orbital make-up of the electronic states", "method": {"name": "r²SCAN, with Löwdin's projections of the states", "program": "our DFT code", "known_error": "In our tests on 61 crystals, our DFT code and VASP agreed within 0.05 eV on a centre and 1 point on a share nine times in ten, but another choice of orbitals often changes a share by 10 to 60% of itself, and typically moves a centre by 0.1 eV, or by 0.3 for an early metal's d and 0.7 for a metal's p."}, "notes": ["Our DFT code projects the states on free atoms' orbitals, made orthogonal by Löwdin's method, and our own script averages over energy, so counts and shares are approximate.", "A shell's centre is the mean energy of the middle 80% of its filled states, over all its element's atoms, and its marks are the means around their 10% and 90% points. Its count includes its share of the bonds, so a formally empty shell has one too.", "What a shell has below the lowest energy that is counted, as in the 2s bands of N, O and F, is left out, so its count can be short.", "Energies are from the valence-band top, and states are counted down to −12 eV, or −17 for Ba 5p and Sn 5s. A shell may have gaps between its marks, so its centre is a mean and needn't be a level. Weight in a distant band can pull a mark far out, and the centre too.", "The shares of the highest filled and the lowest empty state are means over any states that are degenerate with them. Those within 0.3 eV can differ, since a flatter band nearby can outweigh that state.", "The rest of the states lies in shells that aren't named, such as most elements' outer s, or in no orbital, as between the atoms. Most metals' empty p shells aren't projected on, so their neighbours' counts and shares take in part of that weight.", "The empty d shell of Ba is projected on for the shares, and not for the counts.", "The d shell of Ba is wide enough to take in part of the neighbours' states, so its weight in the filled states can be too high.", "These states are calculated without spin–orbit coupling, which would split Ba 5p and Sn 5p."], "caution": "The crystal's structure or ground state is in some doubt; see the notes after the results.", "structure": {"cell": {"a": 6.272, "b": 9.735, "c": 8.184}, "sites": [["Ba", "4c", 0, -0.0011, 0.25], ["Sn", "8f", 0, 0.3369, 0.5047], ["O", "4c", 0, 0.7068, 0.25], ["O", "8e", 0.2829, 0, 0]], "relaxed_in": "r²SCAN", "starting_structure": "a calculated one from the Open Quantum Materials Database"}, "values": {"filled_shells": {"Ba 5p": {"electrons_per_atom": 5.9, "centre_eV": -12.35, "lower_mark_eV": -12.5, "upper_mark_eV": -11.8}, "Sn 5s": {"electrons_per_atom": 1.4, "centre_eV": -5.11, "lower_mark_eV": -8.0, "upper_mark_eV": -1.0}, "Sn 5p": {"electrons_per_atom": 1.4, "centre_eV": -3.18, "lower_mark_eV": -5.2, "upper_mark_eV": -0.8}, "O 2p": {"electrons_per_atom": 5.1, "centre_eV": -3.43, "lower_mark_eV": -6.2, "upper_mark_eV": -2.0}}, "shares_within_0.3_eV_of_the_valence_band_top_percent": {"Sn 5p": 32, "Sn 5s": 29, "O 2p": 28, "Ba 5d": 9, "the rest": 2}, "shares_within_0.3_eV_of_the_conduction_band_bottom_percent": {"Sn 5p": 77, "Ba 5d": 4, "O 2p": 4, "Sn 5s": 2, "the rest": 13}, "shares_of_the_highest_filled_state_percent": {"Sn 5s": 34, "Sn 5p": 34, "O 2p": 27, "Ba 5d": 3, "the rest": 2}, "shares_of_the_lowest_empty_state_percent": {"Sn 5p": 81, "Ba 5d": 5, "the rest": 13}}, "ground_state": {"method": "r²SCAN", "program": "our DFT code", "energy_above_hull_meV_per_atom": 88, "magnetic_order": "none"}, "notes_on_the_results": {"notes": ["The highest energy at which Ba 5p holds most of the states is −12.07 eV, and the next band begins 3.50 eV above that.", "The remaining notes are on the crystal's structure and ground state.", "Another structure of this formula, one from OQMD in space group C2/c, lies 5 meV per atom below the crystal.", "At its size, the gap in r²SCAN is typically 20 to 40% too narrow, by our tests, and can be under half the real one."]}, "run_times": {"this_property": ["Our DFT code, r²SCAN single point with density of states, 2 runs (12 atoms, 75 k-points, 847-point k-mesh for the density of states): 10 to 13 s each on 16 vCPUs (AMD EPYC).", "Of these, the runs added for the analysis of the shells (methods run: r²SCAN) used 2.7 vCPU-minutes.", "Of these, the runs added for the analysis of the band edges (methods run: r²SCAN) used 3.5 vCPU-minutes.", "A calculation may also rest on runs that weren't added for it."]}}